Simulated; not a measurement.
{"formula": "ScZrNi2", "space_group": "Amm2", "property": "electric field gradients and quadrupole couplings", "method": {"name": "r²SCAN", "program": "our DFT code", "known_error": "In our tests on 74 crystals, 83 quadrupole couplings of various elements lay typically 10% from the measured ones, and within 25% four times in five, though small ones can be far off."}, "notes": ["The gradients are for atoms at rest. Vzz is the tensor's principal value of largest size. A coupling is the size of eQVzz/h, for the isotope's tabulated quadrupole moment Q (Stone, IAEA, INDC(NDS)-0833, 2021). A site's number counts its element's sites in the structure's order."], "caution": "Some of these results are doubtful; see the notes after them.", "values": {"sites": {"Sc": {"Vzz_1e21_V_per_m2": -0.78, "asymmetry": 0.43, "Vzz_axis": "along a", "isotope": "45Sc", "quadrupole_coupling_size_MHz": 4.17, "highest_NQR_line_MHz": 0.877}, "Zr": {"Vzz_1e21_V_per_m2": 2.09, "asymmetry": 0.03, "isotope": "91Zr", "quadrupole_coupling_size_MHz": 8.9, "highest_NQR_line_MHz": 2.67}, "Ni1": {"Vzz_1e21_V_per_m2": -3.83, "asymmetry": 0.49, "isotope": "61Ni", "quadrupole_coupling_size_MHz": 15.0, "highest_NQR_line_MHz": 7.81}, "Ni2": {"Vzz_1e21_V_per_m2": -4.24, "asymmetry": 0.16, "isotope": "61Ni", "quadrupole_coupling_size_MHz": 16.6, "highest_NQR_line_MHz": 8.35}}}, "structure": {"cell": {"a": 4.174, "b": 3.314, "c": 9.481}, "sites": [["Sc", "2a", 0, 0, 0], ["Zr", "2b", 0.5, 0, 0.279], ["Ni", "2a", 0, 0, 0.7202], ["Ni", "2b", 0.5, 0, 0.5606]], "relaxed_in": "r²SCAN", "starting_structure": "a calculated one from the Alexandria database"}, "ground_state": {"method": "r²SCAN", "program": "our DFT code", "energy_above_hull_meV_per_atom": 15, "magnetic_order": "none"}, "notes_on_the_results": {"notes": ["The gradient at Ni1 and Ni2 is less sure than the known error says. In our repeats of gradients over 0.3 × 10²¹ V/m² that passed our other checks, our DFT code's and VASP's sizes differed by over a quarter at 17 of 48 sites of Ni and 12 of 44 of Ir, against 4% of all others.", "At Zr, Ni1 and Ni2, a coarser mesh of k-points may change the gradient by up to a quarter, or by 0.04 × 10²¹ V/m² where it is small."]}, "run_times": {"this_property": ["Our DFT code, r²SCAN single point with electric field gradients, 2 runs (4 atoms): 23 s (6,048 k-points) and 46 s (15,552 k-points) on 16 vCPUs (AMD EPYC)."]}}